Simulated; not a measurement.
{"formula": "Cs2Li2TiO4", "space_group": "P-1", "property": "relaxed structure and formation energy", "method": {"name": "r²SCAN", "program": "dft", "known_error": "On oxides and halides in our tests, it missed measured formation enthalpies by 0.07 eV per atom and volumes by 1% on average. Its competing phases and elements may have used any of our builds. Put on one zero, their energies agreed within 0.13 meV per atom in nine of ten, but about one magnetic run in fifty ended in another state."}, "notes": ["A learned potential took the relaxation's first steps, and DFT finished it. No distortion of lower symmetry was looked for, except any that an order of spins or orbitals brings, so the crystal may be unstable against one.", "The hull is built from a list of measured and predicted phases of these elements, in the same method. Most of those were relaxed by a learned potential and then loosely by DFT, which in a few left the potential's cell as it was.", "In our tests the cohesive energies of 22 transition metals missed by 0.4 eV per atom on average, and a compound carries its elements' errors in proportion.", "A label such as Cs1 counts that element's sites, in the structure's order.", "The formation energy is relative to bcc Cs, bcc Li, ω-Ti (lower in r²SCAN than its usual form) and O₂ molecules.", "Our list of phases has no other structure of this formula, so none was compared.", "In a wide-gap oxide of Ti, V, Nb, Ta, Mo or W, the gap in r²SCAN is typically 0 to 15% below the measured edge of absorption, by our tests."], "values": {"formation_energy_eV_per_atom": -2.428, "energy_above_hull_meV_per_atom": 0, "cohesive_energy_eV_per_atom": 4.71, "band_gap_eV": 4.71, "gap_is_direct": false, "least_direct_gap_eV": 4.82, "density_g_per_cm3": 4.24, "volume_Å3_per_atom": 17.06, "magnetic_order": "none", "dimensions_of_bonding": 3, "is_polar": false, "nearest_neighbours_Å": {"Ti–O": 1.79, "Li–O": 1.88, "Cs–O": 2.93}, "neighbours": {"Cs1": "9 O at 3.03 to 3.60 Å and 4 Li at 3.08 to 3.40 Å [1 more O at 3.92 Å]", "Cs2": "6 O at 2.93 to 3.43 Å [1 more O at 3.72 Å]", "Li1": "4 O at 1.97 to 2.06 Å [LiO₄, with angles of 88 to 127°]", "Li2": "4 O (1 at 1.88, 2 at 1.96 and 1 at 2.30 Å) [LiO₄, with angles of 86 to 124°]", "Ti": "4 O (1 at 1.79, 1 at 1.82 and 2 at 1.85 Å) [TiO₄ tetrahedron, angles 102 to 115°]", "O1": "1 Ti at 1.85 Å, 3 Li (1 at 1.97, 1 at 1.98 and 1 at 2.30 Å) and 2 Cs at 3.18 and 3.20 Å", "O2": "1 Ti at 1.79 Å and 6 Cs at 2.93 to 3.51 Å", "O3": "1 Ti at 1.85 Å, 3 Li (2 at 1.96 and 1 at 2.06 Å) and 2 Cs at 3.03 and 3.32 Å", "O4": "1 Ti at 1.82 Å, 2 Li at 1.88 and 2.03 Å and 4 Cs at 3.04 to 3.51 Å"}, "shortest_distances_of_other_pairs_Å": {"Li–Li": 2.48, "Li–Ti": 2.62, "Cs–Cs": 3.54, "Cs–Ti": 3.65}, "lowest_mixture_of_other_formulas": [{"formula": "Cs6Ti2O7", "space_group": "P2_1/c", "share_of_atoms": 0.556, "formation_energy_eV_per_atom": -2.397, "structure_is_from": "the Materials Project"}, {"formula": "Li4TiO4", "space_group": "Cmcm", "share_of_atoms": 0.333, "formation_energy_eV_per_atom": -2.585, "structure_is_from": "the Materials Project"}, {"formula": "Li2O", "space_group": "Fm-3m", "share_of_atoms": 0.111, "formation_energy_eV_per_atom": -1.982, "structure_is_from": "the Materials Project"}], "energy_above_that_mixture_meV_per_atom": -14}, "structure": {"cell": {"a": 5.795, "b": 5.903, "c": 9.387, "alpha": 83.46, "beta": 74.31, "gamma": 86.66}, "sites": [["Cs", "2i", 0.0308, 0.1474, 0.2831], ["Cs", "2i", 0.2831, 0.7262, 0.0147], ["Li", "2i", 0.1932, 0.5846, 0.4248], ["Li", "2i", 0.4299, 0.1793, 0.4402], ["Ti", "2i", 0.36, 0.3189, 0.7099], ["O", "2i", 0.13, 0.3619, 0.6047], ["O", "2i", 0.2389, 0.2047, 0.8987], ["O", "2i", 0.4038, 0.8626, 0.4021], ["O", "2i", 0.4767, 0.4265, 0.291]], "relaxed_in": "r²SCAN", "before_relaxation": {"source": "a calculated one from the Materials Project", "space_group": "P-1", "cell": {"a": 5.785, "b": 5.893, "c": 9.415, "alpha": 83.67, "beta": 74.39, "gamma": 86.62}, "sites": [["Cs", "2i", 0.0284, 0.1474, 0.2836], ["Cs", "2i", 0.2828, 0.7262, 0.0148], ["Li", "2i", 0.1919, 0.5844, 0.4255], ["Li", "2i", 0.4263, 0.1788, 0.4416], ["Ti", "2i", 0.3618, 0.3193, 0.7086], ["O", "2i", 0.1312, 0.3607, 0.6029], ["O", "2i", 0.2405, 0.2045, 0.8973], ["O", "2i", 0.4006, 0.862, 0.4042], ["O", "2i", 0.475, 0.4246, 0.2919]]}}, "notes_on_the_results": {"notes": ["Through its 4 O, each Li shares edges with 2 Li and 1 Ti, and corners with 3 Li (Li–O–Li 108 to 149°) and 2 Ti. Through its 4 O, Ti shares edges with 2 Li, and corners with 4 Li. That count leaves out Cs.", "The relaxed crystal is itself among the listed phases, one from the Materials Project, and the Materials Project or the COD lists a sample in its space group.", "No moments survive from a start with parallel spins.", "The band gap is indirect, from a point near k = (−0.05, 0.24, 0.49) to Γ. The least direct gap lies at Γ. Here k is in the reciprocal axes of the conventional cell."]}, "run_times": {"relaxation_and_ground_state": ["The learned potential PET-MAD, first guess at the structure, which DFT may not use (18 atoms): 10 s on 4 vCPUs (AMD EPYC).", "r²SCAN single point, 2 runs (18 atoms): 10 s (140 k-points) and 11 s (36 k-points, spin-polarised) on 16 vCPUs (AMD EPYC).", "r²SCAN relaxation (18 atoms, 36 k-points, 5 steps): 10 s on 16 vCPUs (AMD EPYC).", "r²SCAN single point with band energies, 2 runs (18 atoms, 36 k-points): 7 s (bands at 30 k-points) and 15 s (bands at 145 k-points) on 16 vCPUs (AMD EPYC).", "r²SCAN single point with band energies (18 atoms, 36 k-points, bands at 15 k-points): 14 s on 4 vCPUs (AMD EPYC).", "Together these used 16 vCPU-minutes."]}}